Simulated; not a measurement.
{"formula": "C7H3Li2NO4", "space_group": "C2/c", "property": "electric field gradients and quadrupole couplings", "method": {"name": "r²SCAN+rVV10", "program": "dft", "known_error": "In our tests on 74 crystals, 83 quadrupole couplings of various elements lay typically 10% from the measured ones, and within 25% four times in five, though small ones can be far off."}, "notes": ["The gradients are for atoms at rest. Vzz is the tensor's principal value of largest size. A coupling is the size of eQVzz/h, for the isotope's tabulated quadrupole moment Q (Stone, IAEA, INDC(NDS)-0833, 2021). A site's number counts its element's sites in the structure's order.", "Our tests had no ²H, and no ¹⁴N in a molecule. Where water or a CH₃, NH₃ or NH₄ group turns, a measured coupling is an average, and can be far smaller.", "The remaining notes are on the crystal's structure and ground state.", "The gap in r²SCAN+rVV10 is typically 20 to 30% too narrow, by our tests."], "caution": "Some of these results are doubtful; see the notes after them.", "values": {"sites": {"Li1": {"Vzz_1e21_V_per_m2": -0.111, "asymmetry": 0.8, "isotope": "7Li", "quadrupole_coupling_size_MHz": 0.108, "highest_NQR_line_MHz": 0.059}, "Li2": {"Vzz_1e21_V_per_m2": 0.098, "asymmetry": 0.68, "isotope": "7Li", "quadrupole_coupling_size_MHz": 0.095, "highest_NQR_line_MHz": 0.051}, "C1": {"Vzz_1e21_V_per_m2": 3.65, "asymmetry": 0.22}, "C2": {"Vzz_1e21_V_per_m2": 2.62, "asymmetry": 0.27}, "C3": {"Vzz_1e21_V_per_m2": 3.4, "asymmetry": 0.58}, "C4": {"Vzz_1e21_V_per_m2": 4.31, "asymmetry": 0.05}, "C5": {"Vzz_1e21_V_per_m2": 3.85, "asymmetry": 0.24}, "C6": {"Vzz_1e21_V_per_m2": 3.66, "asymmetry": 0.59}, "C7": {"Vzz_1e21_V_per_m2": 2.59, "asymmetry": 0.29}, "O1": {"Vzz_1e21_V_per_m2": -12.2, "asymmetry": 0.72, "isotope": "17O", "quadrupole_coupling_size_MHz": 7.58, "highest_NQR_line_MHz": 2.1}, "O2": {"Vzz_1e21_V_per_m2": -13.9, "asymmetry": 0.37, "isotope": "17O", "quadrupole_coupling_size_MHz": 8.59, "highest_NQR_line_MHz": 2.51}, "O3": {"Vzz_1e21_V_per_m2": -13.1, "asymmetry": 0.51, "isotope": "17O", "quadrupole_coupling_size_MHz": 8.11, "highest_NQR_line_MHz": 2.32}, "O4": {"Vzz_1e21_V_per_m2": -13.1, "asymmetry": 0.61, "isotope": "17O", "quadrupole_coupling_size_MHz": 8.08, "highest_NQR_line_MHz": 2.28}, "N": {"Vzz_1e21_V_per_m2": -8.91, "asymmetry": 0.26, "Vzz_axis": "at 58° to its shortest bond (to C)", "isotope": "14N", "quadrupole_coupling_size_MHz": 4.41, "highest_NQR_line_MHz": 3.59}, "H1": {"Vzz_1e21_V_per_m2": 2.8, "asymmetry": 0.04, "isotope": "2H", "quadrupole_coupling_size_MHz": 0.194, "highest_NQR_line_MHz": 0.147}, "H2": {"Vzz_1e21_V_per_m2": 2.79, "asymmetry": 0.02, "isotope": "2H", "quadrupole_coupling_size_MHz": 0.193, "highest_NQR_line_MHz": 0.145}, "H3": {"Vzz_1e21_V_per_m2": 2.76, "asymmetry": 0.05, "isotope": "2H", "quadrupole_coupling_size_MHz": 0.191, "highest_NQR_line_MHz": 0.146}}}, "structure": {"cell": {"a": 12.095, "b": 11.035, "c": 11.154, "beta": 108.84}, "sites": [["Li", "8f", 0.0181, 0.0639, 0.3762], ["Li", "8f", 0.1486, 0.3052, 0.4639], ["C", "8f", 0.0435, 0.2016, 0.9681], ["C", "8f", 0.1037, 0.3014, 0.9215], ["C", "8f", 0.1092, 0.418, 0.9701], ["C", "8f", 0.1585, 0.2788, 0.8315], ["C", "8f", 0.2086, 0.1472, 0.288], ["C", "8f", 0.2186, 0.4863, 0.851], ["C", "8f", 0.2204, 0.3719, 0.7985], ["O", "8f", 0.0076, 0.2287, 0.4524], ["O", "8f", 0.0498, 0.0971, 0.9291], ["O", "8f", 0.1226, 0.0789, 0.2738], ["O", "8f", 0.2399, 0.2308, 0.3696], ["N", "8f", 0.1616, 0.4892, 0.4327], ["H", "8f", 0.0698, 0.4364, 0.0428], ["H", "8f", 0.1546, 0.1886, 0.7915], ["H", "8f", 0.2355, 0.0613, 0.6743]], "relaxed_in": "r²SCAN+rVV10", "starting_structure": "a measured one from the Crystallography Open Database"}, "ground_state": {"method": "r²SCAN+rVV10", "program": "dft", "energy_above_hull_meV_per_atom": 186, "magnetic_order": "none"}, "notes_on_the_results": {"notes": ["By Löwdin's projections, N's p orbital along the axis of Vzz holds 1.61 electrons, and the two across it 1.16 each on average. These counts move charge from anions to cations, so they compare only between sites with like neighbours, and to about 0.03 electron. In our tests such counts followed large changes of a gradient, but not always those of about 10%.", "Where the asymmetry is near 1, Vzz's sign and axis say little.", "The remaining notes are on the crystal's structure and ground state.", "Its volume ends 6% smaller than in the measured structure from which it began."]}, "run_times": {"this_property": ["r²SCAN+rVV10 single point with electric field gradients (68 atoms, 60 k-points): 24 s on 16 vCPUs (AMD EPYC).", "r²SCAN+rVV10 single point (68 atoms, 60 k-points): 40 s on 16 vCPUs (AMD EPYC).", "Together these used 17 vCPU-minutes."]}}